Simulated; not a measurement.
{"series": "Core levels after adsorption of compounds of Al on AlN(0001), with three F for every four top Al atoms", "what_changes": "the ligands", "about": "These values are gathered from the members' own records, and the series may have further members that aren't given here. A pair of members is compared in the methods that have both. The methods disagree on it if two put it in opposite orders, each by more than any stated margin, and it's otherwise too close to tell if one is within that margin. Signs are counted likewise. A percentage is null where the mean size is within the margin. Agreement between methods doesn't show that they're right.", "quantities": [{"quantity": "Al 2p3/2 binding energy from the clean face's vacuum level, in eV", "methods_and_checks": ["Plane-wave PAW DFT in VASP 6.6.1, as the difference of total energies with and without a core hole, corrected on a surface for the hole's periodic images. Each functional takes the same structure, which r²SCAN+rVV10 in our DFT code relaxed, mostly from a learned potential's proposal. Each element's binding energies are tied to one measured line, so the functionals' agreement on their size shows little, and it's their changes between members that test them. The runs have a frozen core, and on our test molecules r²SCAN's 2p shifts of Al, Si, P and S were on average 6 to 7% larger than all-electron PySCF's, by up to 0.6 eV, and some metals' were off by as large a share or more. A small shift whose initial- and final-state parts nearly cancel can be off by a larger one. A member with unlike atoms of an element gives the sort that its note names. Unless the quantity names an element, that atom can be of another element from one member to the next, as the one that binds comes first. Outside metals each face has its own zero, its vacuum level, so a change of binding energy between faces includes that of their potentials, and spectra wouldn't show it as it stands. Members can differ in their site and coverage, and their own records have the known errors."], "members": [{"member": "AlCl3", "note": "2p3/2 of Al in AlCl3, bonded to 3 Cl, and to 2 F of the surface; its own record has a doubt; its sort is unchecked against measurements", "r²SCAN": 82.46, "HSE06": 82.49, "PBEsol": 82.14}, {"member": "AlMe2Cl", "note": "2p3/2 of Al in AlMe2Cl, bonded to 2 C and Cl, and to F of the surface; its own record has a doubt; its sort is unchecked against measurements", "r²SCAN": 81.17, "HSE06": 81.18, "PBEsol": 80.97}, {"member": "AlMe3", "note": "2p3/2 of Al in AlMe3, bonded to 3 C, and to F of the surface; its own record has a doubt; its sort is unchecked against measurements", "r²SCAN": 80.8, "HSE06": 80.82, "PBEsol": 80.61}], "agreement": {"margin": 0.1, "all methods": {"on_each_member's_sign": {"agree": 3, "disagree": 0}, "on_each_pair's_order": {"agree": 3, "disagree": 0}}, "HSE06 against r²SCAN": {"on_each_member's_sign": {"agree": 3, "disagree": 0}, "on_each_pair's_order": {"agree": 3, "disagree": 0}, "mean_difference": 0.02, "mean_absolute_difference_as_percent_of_the_mean_size": 0.0, "mean_absolute_difference_in_changes_between_members_as_percent_of_their_mean_size": 1.2}, "PBEsol against r²SCAN": {"on_each_member's_sign": {"agree": 3, "disagree": 0}, "on_each_pair's_order": {"agree": 3, "disagree": 0}, "mean_difference": -0.237, "mean_absolute_difference_as_percent_of_the_mean_size": 0.3, "mean_absolute_difference_in_changes_between_members_as_percent_of_their_mean_size": 7.8}}}, {"quantity": "shift of the named atom's line from the free molecule's, in eV", "methods_and_checks": ["Plane-wave PAW DFT in VASP 6.6.1, as the difference of total energies with and without a core hole, corrected on a surface for the hole's periodic images. Each functional takes the same structure, which r²SCAN+rVV10 in our DFT code relaxed, mostly from a learned potential's proposal. Each element's binding energies are tied to one measured line, so the functionals' agreement on their size shows little, and it's their changes between members that test them. The runs have a frozen core, and on our test molecules r²SCAN's 2p shifts of Al, Si, P and S were on average 6 to 7% larger than all-electron PySCF's, by up to 0.6 eV, and some metals' were off by as large a share or more. A small shift whose initial- and final-state parts nearly cancel can be off by a larger one. A member with unlike atoms of an element gives the sort that its note names. Unless the quantity names an element, that atom can be of another element from one member to the next, as the one that binds comes first. Outside metals each face has its own zero, its vacuum level, so a change of binding energy between faces includes that of their potentials, and spectra wouldn't show it as it stands. Members can differ in their site and coverage, and their own records have the known errors."], "members": [{"member": "AlCl3", "note": "2p3/2 of Al in AlCl3, bonded to 3 Cl, and to 2 F of the surface; counted from free AlCl3's Al bonded to 3 Cl; its own record has a doubt; its sort is unchecked against measurements", "r²SCAN": -0.18, "HSE06": -0.15, "PBEsol": -0.26}, {"member": "AlMe2Cl", "note": "2p3/2 of Al in AlMe2Cl, bonded to 2 C and Cl, and to F of the surface; counted from free AlMe2Cl's Al bonded to 2 C and Cl; its own record has a doubt; its sort is unchecked against measurements", "r²SCAN": 0.71, "HSE06": 0.75, "PBEsol": 0.6}, {"member": "AlMe3", "note": "2p3/2 of Al in AlMe3, bonded to 3 C, and to F of the surface; counted from free AlMe3's Al bonded to 3 C; its own record has a doubt; its sort is unchecked against measurements", "r²SCAN": 1.46, "HSE06": 1.52, "PBEsol": 1.29}], "agreement": {"margin": 0.1, "all methods": {"on_each_member's_sign": {"agree": 3, "disagree": 0}, "on_each_pair's_order": {"agree": 3, "disagree": 0}}, "HSE06 against r²SCAN": {"on_each_member's_sign": {"agree": 3, "disagree": 0}, "on_each_pair's_order": {"agree": 3, "disagree": 0}, "mean_difference": 0.0433, "mean_absolute_difference_as_percent_of_the_mean_size": 5.5, "mean_absolute_difference_in_changes_between_members_as_percent_of_their_mean_size": 1.8}, "PBEsol against r²SCAN": {"on_each_member's_sign": {"agree": 3, "disagree": 0}, "on_each_pair's_order": {"agree": 3, "disagree": 0}, "mean_difference": -0.12, "mean_absolute_difference_as_percent_of_the_mean_size": 15.3, "mean_absolute_difference_in_changes_between_members_as_percent_of_their_mean_size": 5.5}}}, {"quantity": "Cl 2p3/2 binding energy from the clean face's vacuum level, in eV", "methods_and_checks": ["Plane-wave PAW DFT in VASP 6.6.1, as the difference of total energies with and without a core hole, corrected on a surface for the hole's periodic images. Each functional takes the same structure, which r²SCAN+rVV10 in our DFT code relaxed, mostly from a learned potential's proposal. Each element's binding energies are tied to one measured line, so the functionals' agreement on their size shows little, and it's their changes between members that test them. The runs have a frozen core, and on our test molecules r²SCAN's 2p shifts of Al, Si, P and S were on average 6 to 7% larger than all-electron PySCF's, by up to 0.6 eV, and some metals' were off by as large a share or more. A small shift whose initial- and final-state parts nearly cancel can be off by a larger one. A member with unlike atoms of an element gives the sort that its note names. Unless the quantity names an element, that atom can be of another element from one member to the next, as the one that binds comes first. Outside metals each face has its own zero, its vacuum level, so a change of binding energy between faces includes that of their potentials, and spectra wouldn't show it as it stands. Members can differ in their site and coverage, and their own records have the known errors."], "members": [{"member": "AlCl3", "note": "2p3/2 of Cl in AlCl3, bonded to Al, and to Al of the surface; the mean of 1 at 205.30 and 1 at 205.69 in r²SCAN; its own record has a doubt; its sort is unchecked against measurements", "r²SCAN": 205.49, "HSE06": 205.51, "PBEsol": 205.49}, {"member": "AlMe2Cl", "note": "2p3/2 of Cl in AlMe2Cl, bonded to Al, and to Al of the surface; its own record has a doubt; its sort is unchecked against measurements", "r²SCAN": 206.22, "HSE06": 206.24, "PBEsol": 206.17}], "agreement": {"margin": 0.1, "all methods": {"on_each_member's_sign": {"agree": 2, "disagree": 0}, "on_each_pair's_order": {"agree": 1, "disagree": 0}}, "HSE06 against r²SCAN": {"on_each_member's_sign": {"agree": 2, "disagree": 0}, "on_each_pair's_order": {"agree": 1, "disagree": 0}, "mean_difference": 0.02, "mean_absolute_difference_as_percent_of_the_mean_size": 0.0, "mean_absolute_difference_in_changes_between_members_as_percent_of_their_mean_size": 0.0}, "PBEsol against r²SCAN": {"on_each_member's_sign": {"agree": 2, "disagree": 0}, "on_each_pair's_order": {"agree": 1, "disagree": 0}, "mean_difference": -0.025, "mean_absolute_difference_as_percent_of_the_mean_size": 0.0, "mean_absolute_difference_in_changes_between_members_as_percent_of_their_mean_size": 6.8}}}, {"quantity": "shift from the substrate's own line, of a surface atom that the species has changed, in eV", "methods_and_checks": ["Plane-wave PAW DFT in VASP 6.6.1, as the difference of total energies with and without a core hole, corrected on a surface for the hole's periodic images. Each functional takes the same structure, which r²SCAN+rVV10 in our DFT code relaxed, mostly from a learned potential's proposal. Each element's binding energies are tied to one measured line, so the functionals' agreement on their size shows little, and it's their changes between members that test them. The runs have a frozen core, and on our test molecules r²SCAN's 2p shifts of Al, Si, P and S were on average 6 to 7% larger than all-electron PySCF's, by up to 0.6 eV, and some metals' were off by as large a share or more. A small shift whose initial- and final-state parts nearly cancel can be off by a larger one. A member with unlike atoms of an element gives the sort that its note names. Unless the quantity names an element, that atom can be of another element from one member to the next, as the one that binds comes first. Outside metals each face has its own zero, its vacuum level, so a change of binding energy between faces includes that of their potentials, and spectra wouldn't show it as it stands. Members can differ in their site and coverage, and their own records have the known errors."], "members": [{"member": "AlCl3", "note": "2p3/2 of surface Al bonded to 3 N, and to Cl of the species; its own record has a doubt; its sort is unchecked against measurements. Its polar slab has a field that, by a PBEsol test of one ending, lowers the top's lines against the substrate's own by roughly 0.55 eV, which can be most of a shift.", "r²SCAN": 0.17, "HSE06": 0.17, "PBEsol": 0.14}, {"member": "AlMe2Cl", "note": "2p3/2 of surface Al bonded to 3 N, and to C of the species; its own record has a doubt; its sort is unchecked against measurements. Its polar slab has a field that, by a PBEsol test of one ending, lowers the top's lines against the substrate's own by roughly 0.55 eV, which can be most of a shift.", "r²SCAN": 0.03, "HSE06": 0.03, "PBEsol": 0.02}, {"member": "AlMe3", "note": "2p3/2 of surface Al bonded to 3 N, and to C of the species; its own record has a doubt; its sort is unchecked against measurements. Its polar slab has a field that, by a PBEsol test of one ending, lowers the top's lines against the substrate's own by roughly 0.55 eV, which can be most of a shift.", "r²SCAN": -0.14, "HSE06": -0.14, "PBEsol": -0.14}], "agreement": {"margin": 0.1, "all methods": {"on_each_member's_sign": {"agree": 2, "disagree": 0, "too_close_to_tell": 1}, "on_each_pair's_order": {"agree": 3, "disagree": 0}}, "HSE06 against r²SCAN": {"on_each_member's_sign": {"agree": 2, "disagree": 0, "too_close_to_tell": 1}, "on_each_pair's_order": {"agree": 3, "disagree": 0}, "mean_difference": 0.0, "mean_absolute_difference_as_percent_of_the_mean_size": 0.0, "mean_absolute_difference_in_changes_between_members_as_percent_of_their_mean_size": 0.0}, "PBEsol against r²SCAN": {"on_each_member's_sign": {"agree": 2, "disagree": 0, "too_close_to_tell": 1}, "on_each_pair's_order": {"agree": 3, "disagree": 0}, "mean_difference": -0.0133, "mean_absolute_difference_as_percent_of_the_mean_size": 11.8, "mean_absolute_difference_in_changes_between_members_as_percent_of_their_mean_size": 9.7}}}, {"quantity": "C 1s binding energy from the clean face's vacuum level, in eV", "methods_and_checks": ["Plane-wave PAW DFT in VASP 6.6.1, as the difference of total energies with and without a core hole, corrected on a surface for the hole's periodic images. Each functional takes the same structure, which r²SCAN+rVV10 in our DFT code relaxed, mostly from a learned potential's proposal. Each element's binding energies are tied to one measured line, so the functionals' agreement on their size shows little, and it's their changes between members that test them. The runs have a frozen core, and on our test molecules r²SCAN's 2p shifts of Al, Si, P and S were on average 6 to 7% larger than all-electron PySCF's, by up to 0.6 eV, and some metals' were off by as large a share or more. A small shift whose initial- and final-state parts nearly cancel can be off by a larger one. A member with unlike atoms of an element gives the sort that its note names. Unless the quantity names an element, that atom can be of another element from one member to the next, as the one that binds comes first. Outside metals each face has its own zero, its vacuum level, so a change of binding energy between faces includes that of their potentials, and spectra wouldn't show it as it stands. Members can differ in their site and coverage, and their own records have the known errors."], "members": [{"member": "AlMe2Cl", "note": "1s of C in AlMe2Cl, bonded to 3 H and Al, and to Al of the surface; its own record has a doubt; its sort is unchecked against measurements", "r²SCAN": 290.25, "HSE06": 290.33, "PBEsol": 290.31}, {"member": "AlMe3", "note": "1s of C in AlMe3, bonded to 3 H and Al, and to Al of the surface; its own record has a doubt; its sort is unchecked against measurements", "r²SCAN": 290.08, "HSE06": 290.15, "PBEsol": 290.15}], "agreement": {"margin": 0.1, "all methods": {"on_each_member's_sign": {"agree": 2, "disagree": 0}, "on_each_pair's_order": {"agree": 1, "disagree": 0}}, "HSE06 against r²SCAN": {"on_each_member's_sign": {"agree": 2, "disagree": 0}, "on_each_pair's_order": {"agree": 1, "disagree": 0}, "mean_difference": 0.075, "mean_absolute_difference_as_percent_of_the_mean_size": 0.0, "mean_absolute_difference_in_changes_between_members_as_percent_of_their_mean_size": 5.9}, "PBEsol against r²SCAN": {"on_each_member's_sign": {"agree": 2, "disagree": 0}, "on_each_pair's_order": {"agree": 1, "disagree": 0}, "mean_difference": 0.065, "mean_absolute_difference_as_percent_of_the_mean_size": 0.0, "mean_absolute_difference_in_changes_between_members_as_percent_of_their_mean_size": 5.9}}}]}